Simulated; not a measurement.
{"material": "amorphous SiO₂/largely crystalline HfO₂ with an oxide layer of 50% B and 50% Lu", "family": "dipole layers between amorphous silica and largely crystalline hafnia", "design": {"dopant": "B", "codopant": "Lu", "share": 50}, "added_cations_1e14_per_cm2": {"B": 3.63, "Lu": 3.63}, "method": "Learned potentials made this structure. NEP89 quenched the two films, and PET-MAD relaxed them, and then, with every mass set to 25 u, melted the middle of the stack at 5000 K, held it at 3200 K for 4.5 ps, cooled it to 1400 K in 9 ps and then to 100 K, and relaxed it. r²SCAN at 500 eV (PAW, Γ point, dipole correction) then relaxed it for up to 12 steps, towards 0.12 eV/Å. Atoms tagged 0 stayed where the potentials put them, and those tagged 2 moved as one body. The undoped stacks' and crystalline oxides' values were calculated beforehand in the DFT code, with the same PAW files. A threshold shift is the vacuum step of a blank, which is the same stack with a layer of HfO₂, less this stack's.", "check_against_measurements": "This method missed its check: for six elements, differences between mean shifts were 0.32 V off, where 0.25 was allowed and predicting no change gives 0.44. That supports a large change's direction, and not its size. The other quantities are unchecked. No measured shift was compared for B. No measured shift was compared for Lu.", "limits": "There is no silicon channel, gate metal or fixed charge, and the layer was put at the interface by hand. The potentials have no explicit long-range electrostatics. PET-MAD's energies favour large dipoles more than r²SCAN's do, so it probably exaggerates differences between layers. The slab's free faces can set its gap. The melt's height is fixed by an assumed volume for each oxide, which the added thickness mostly repeats.", "note": "This is one small glass. Its step scatters from glass to glass by 0.6 to 1.2 V, depending on the layer, so only the mean of many is a prediction. A state's shares are as the DFT code divides it among the atoms, and another division would give other shares.", "zero_of_the_shifts": "The blank only adds HfO₂ to HfO₂, which should shift nothing, yet its vacuum step lies 0.26 ± 0.05 V from that of the stack with no layer, for an unknown cause. So the zero of these shifts is unsure by about that much, and those from the blank were mostly more negative than the measured ones. This layer's mean shift is negative from the blank and positive from the stack with no layer, so the calculation doesn't show which way it moves a threshold.", "threshold_shift_of_all_cells_V": {"mean": -0.141, "standard_error": 0.079, "cells": 125, "mean_from_the_stack_with_no_layer": 0.133}, "r2SCAN": {"vacuum_step_hafnia_less_silica_eV": -1.756, "slab_gap_eV": 3.575, "highest_filled_state_shares": {"Si": 0.01, "O": 0.87, "Hf": 0.0, "Lu": 0.1, "B": 0.02}, "lowest_empty_state_shares": {"Si": 0.01, "O": 0.44, "Hf": 0.54, "Lu": 0.01, "B": 0.0}, "threshold_shift_V": 0.276, "largest_force_left_eV_per_angstrom": 0.109, "dopants": {"B": {"effective_coordination_number": 3.2, "oxygen_bond_angstrom": 1.393, "share_of_its_oxygens_on_Si": 0.23, "share_of_its_oxygens_on_Hf": 0.54}, "Lu": {"effective_coordination_number": 4.85, "oxygen_bond_angstrom": 2.176, "share_of_its_oxygens_on_Si": 0.29, "share_of_its_oxygens_on_Hf": 0.67}}, "Si_O_Si_bridges": 42, "oxygens_on_one_Si": 12, "O_O_bonds": 0}, "structure_from_the_learned_potentials": {"cell_angstrom": [10.5, 10.5, 29.0], "elements": "Si O Si O O O O O O Si O O Si O O O Si O O O Si O O O Si O O O O O Si O Si Si Si Si Si Si O O O O O Si Si O O O Si O O Si O Si Si O O Si O Si O O O O Si O O O O O Si O O Hf O O O O O O O O Hf Hf O Hf O O Hf O O O O O O O O O Hf Hf Hf Hf Hf Hf Hf O Hf O O O O O Hf Hf Hf Hf O O O Hf O O O Hf O O O Hf O O O O O Hf Hf O O O O Hf O Hf O O O O Lu Lu B O O O O Lu O B O Lu O O O B B O", "tags": "00101001100001000111111100000101000011100011011011010110011001000110111021122122111211212121211222121211122111121121221122221122221212211212122111111111111111111111", "positions_angstrom": [[4.132, 8.754, 6.029], [2.688, 8.373, 5.327], [1.502, 0.106, 11.987], [7.721, 10.191, 6.39], [2.177, 7.223, 12.33], [3.812, 10.216, 6.637], [1.936, 1.716, 6.148], [6.362, 1.463, 10.139], [3.128, 8.799, 15.288], [5.612, 3.394, 6.741], [0.353, 2.418, 8.237], [10.269, 0.332, 6.743], [8.254, 7.881, 8.564], [9.072, 2.958, 10.389], [8.756, 3.938, 8.0], [3.432, 5.638, 8.447], [9.342, 2.672, 8.831], [4.128, 2.749, 10.372], [2.847, 6.187, 15.13], [6.616, 9.879, 11.815], [2.632, 7.467, 16.029], [4.745, 7.577, 12.465], [9.511, 1.775, 15.004], [1.195, 6.71, 9.992], [0.407, 1.832, 6.699], [3.043, 1.366, 8.417], [9.001, 9.326, 8.547], [4.945, 4.82, 6.318], [0.233, 7.231, 5.649], [1.963, 1.251, 10.914], [9.237, 6.753, 6.087], [3.549, 7.632, 10.097], [8.638, 3.799, 6.373], [2.546, 6.866, 9.072], [3.883, 5.871, 6.892], [1.753, 7.31, 6.175], [0.999, 7.664, 11.318], [8.078, 3.73, 11.446], [4.25, 0.121, 10.518], [9.83, 2.774, 5.872], [2.514, 5.866, 5.997], [5.71, 3.415, 8.345], [6.69, 5.812, 16.857], [2.707, 10.299, 14.772], [7.04, 8.724, 6.171], [8.606, 5.237, 11.569], [2.466, 10.064, 18.092], [8.46, 1.379, 8.353], [5.692, 2.919, 9.863], [0.209, 0.69, 12.798], [4.424, 7.41, 6.917], [8.551, 6.849, 11.58], [5.634, 8.903, 5.367], [3.602, 6.88, 11.57], [10.308, 0.546, 14.365], [9.16, 6.843, 7.71], [8.917, 5.226, 5.659], [3.296, 1.35, 10.014], [8.051, 7.377, 10.097], [3.354, 1.25, 6.848], [6.888, 8.104, 7.693], [10.032, 7.414, 11.877], [7.098, 3.296, 6.076], [4.581, 2.198, 6.337], [8.854, 0.055, 7.503], [7.988, 2.96, 12.846], [9.332, 6.897, 15.192], [1.863, 7.658, 7.794], [3.853, 5.334, 11.415], [0.181, 1.332, 19.326], [5.662, 0.487, 11.258], [8.114, 7.74, 5.424], [9.167, 1.541, 23.618], [9.534, 8.583, 16.179], [8.931, 7.168, 17.805], [6.358, 1.538, 23.669], [9.168, 5.043, 23.616], [8.206, 1.597, 19.986], [1.428, 3.29, 21.857], [3.923, 8.539, 23.62], [8.021, 8.619, 19.971], [9.043, 3.933, 17.941], [4.209, 6.587, 19.418], [10.462, 10.288, 23.245], [4.963, 4.624, 18.994], [7.302, 6.433, 15.052], [3.918, 1.546, 23.614], [8.351, 4.621, 15.174], [7.795, 1.54, 22.146], [5.711, 2.834, 14.405], [3.959, 6.789, 21.66], [1.069, 7.924, 16.528], [9.174, 8.541, 23.619], [3.278, 7.199, 17.577], [0.097, 8.581, 19.669], [3.915, 5.043, 23.62], [6.357, 5.039, 23.67], [3.953, 3.296, 21.66], [9.768, 3.04, 19.596], [5.212, 6.79, 23.245], [1.662, 8.325, 18.522], [2.546, 5.041, 22.144], [3.884, 0.008, 19.316], [9.378, 10.404, 19.584], [6.944, 4.401, 18.125], [6.678, 3.29, 21.856], [10.465, 6.79, 23.241], [2.629, 10.317, 13.13], [6.559, 0.719, 14.534], [2.764, 1.494, 20.131], [5.616, 10.027, 18.149], [9.204, 3.289, 21.662], [9.505, 6.626, 19.629], [7.826, 2.805, 14.858], [7.795, 5.04, 22.145], [7.096, 8.57, 18.12], [9.207, 10.288, 21.661], [1.108, 5.04, 23.667], [4.364, 1.877, 18.329], [3.373, 3.256, 19.402], [1.108, 1.539, 23.673], [6.364, 8.541, 23.671], [6.681, 10.289, 21.853], [5.207, 3.29, 23.243], [7.928, 5.187, 19.911], [2.973, 4.085, 14.052], [6.683, 6.791, 21.859], [5.215, 10.288, 23.244], [1.431, 10.29, 21.857], [3.958, 10.287, 21.662], [1.51, 3.738, 18.654], [9.208, 6.791, 21.659], [2.596, 5.245, 20.006], [2.55, 8.541, 22.145], [2.544, 1.54, 22.146], [0.125, 4.894, 20.195], [0.851, 6.192, 18.501], [1.434, 6.792, 21.851], [5.889, 7.332, 19.058], [10.458, 3.289, 23.246], [7.473, 8.417, 16.061], [7.799, 8.54, 22.147], [1.114, 8.538, 23.668], [3.122, 8.405, 19.955], [3.798, 0.802, 15.347], [6.816, 2.8, 16.858], [4.546, 3.985, 12.798], [10.051, 5.278, 16.48], [1.256, 5.022, 19.292], [6.499, 3.892, 10.887], [5.707, 5.66, 13.719], [8.828, 9.872, 17.712], [1.132, 4.591, 15.487], [7.216, 9.271, 13.686], [9.293, 9.74, 14.505], [2.288, 4.884, 14.868], [5.214, 1.478, 12.565], [5.403, 1.172, 16.612], [5.781, 7.821, 14.512], [1.136, 9.286, 11.123], [7.738, 7.326, 12.894], [5.75, 1.6, 13.823], [5.336, 6.985, 13.527], [1.133, 0.106, 15.23]]}, "structure_after_r2SCAN": {"cell_angstrom": [10.5, 10.5, 29.0], "elements": "Si O Si O O O O O O Si O O Si O O O Si O O O Si O O O Si O O O O O Si O Si Si Si Si Si Si O O O O O Si Si O O O Si O O Si O Si Si O O Si O Si O O O O Si O O O O O Si O O Hf O O O O O O O O Hf Hf O Hf O O Hf O O O O O O O O O Hf Hf Hf Hf Hf Hf Hf O Hf O O O O O Hf Hf Hf Hf O O O Hf O O O Hf O O O Hf O O O O O Hf Hf O O O O Hf O Hf O O O O Lu Lu B O O O O Lu O B O Lu O O O B B O", "tags": "00101001100001000111111100000101000011100011011011010110011001000110111021122122111211212121211222121211122111121121221122221122221212211212122111111111111111111111", "positions_angstrom": [[4.132, 8.754, 6.029], [2.688, 8.373, 5.327], [1.514, 0.117, 11.903], [7.721, 10.191, 6.39], [2.172, 7.272, 12.315], [3.812, 10.216, 6.637], [1.936, 1.716, 6.148], [6.388, 1.43, 10.074], [3.213, 8.747, 15.108], [5.612, 3.394, 6.741], [0.353, 2.418, 8.237], [10.269, 0.332, 6.743], [8.254, 7.881, 8.564], [9.104, 2.934, 10.39], [8.756, 3.938, 8.0], [3.432, 5.638, 8.447], [9.342, 2.672, 8.831], [4.172, 2.738, 10.372], [2.997, 6.117, 14.948], [6.633, 9.823, 11.728], [2.763, 7.399, 15.843], [4.765, 7.527, 12.456], [9.573, 1.725, 14.955], [1.199, 6.697, 9.987], [0.407, 1.832, 6.699], [3.043, 1.366, 8.417], [9.001, 9.326, 8.547], [4.945, 4.82, 6.318], [0.233, 7.231, 5.649], [1.98, 1.279, 10.867], [9.237, 6.753, 6.087], [3.55, 7.636, 10.094], [8.638, 3.799, 6.373], [2.546, 6.866, 9.072], [3.883, 5.871, 6.892], [1.753, 7.31, 6.175], [1.002, 7.685, 11.282], [8.115, 3.713, 11.426], [4.261, 0.107, 10.475], [9.83, 2.774, 5.872], [2.514, 5.866, 5.997], [5.71, 3.415, 8.345], [6.84, 5.779, 16.749], [2.726, 10.244, 14.662], [7.04, 8.724, 6.171], [8.657, 5.214, 11.549], [2.616, 10.043, 17.885], [8.46, 1.379, 8.353], [5.729, 2.89, 9.84], [0.24, 0.733, 12.709], [4.424, 7.41, 6.917], [8.579, 6.824, 11.539], [5.634, 8.903, 5.367], [3.59, 6.883, 11.566], [10.32, 0.505, 14.249], [9.16, 6.843, 7.71], [8.917, 5.226, 5.659], [3.324, 1.355, 9.996], [8.043, 7.348, 10.08], [3.354, 1.25, 6.848], [6.888, 8.104, 7.693], [10.035, 7.435, 11.834], [7.098, 3.296, 6.076], [4.581, 2.198, 6.337], [8.854, 0.055, 7.503], [8.01, 2.92, 12.802], [9.471, 6.866, 15.014], [1.863, 7.658, 7.794], [3.792, 5.329, 11.41], [0.335, 1.29, 19.101], [5.691, 0.442, 11.181], [8.114, 7.74, 5.424], [9.326, 1.525, 23.407], [9.692, 8.562, 15.962], [9.081, 7.154, 17.608], [6.516, 1.523, 23.458], [9.326, 5.028, 23.405], [8.366, 1.592, 19.775], [1.586, 3.274, 21.646], [4.082, 8.524, 23.408], [8.16, 8.609, 19.762], [9.18, 3.913, 17.778], [4.348, 6.56, 19.206], [10.621, 10.272, 23.034], [5.088, 4.601, 18.83], [7.428, 6.385, 14.912], [4.077, 1.53, 23.403], [8.477, 4.587, 15.044], [7.954, 1.525, 21.934], [5.762, 2.786, 14.353], [4.118, 6.773, 21.449], [1.199, 7.834, 16.345], [9.332, 8.526, 23.408], [3.419, 7.161, 17.383], [0.247, 8.576, 19.47], [4.074, 5.028, 23.409], [6.516, 5.023, 23.459], [4.111, 3.281, 21.448], [9.965, 3.025, 19.389], [5.371, 6.774, 23.034], [1.805, 8.319, 18.323], [2.705, 5.025, 21.932], [4.028, -0.019, 19.116], [9.514, 10.392, 19.358], [7.068, 4.365, 18.002], [6.837, 3.275, 21.645], [10.623, 6.774, 23.03], [2.646, 10.304, 13.028], [6.625, 0.68, 14.433], [2.907, 1.472, 19.929], [5.751, 10.006, 17.94], [9.363, 3.273, 21.451], [9.66, 6.62, 19.427], [7.907, 2.779, 14.814], [7.953, 5.025, 21.934], [7.234, 8.533, 17.908], [9.366, 10.273, 21.45], [1.267, 5.025, 23.456], [4.494, 1.86, 18.155], [3.485, 3.231, 19.196], [1.266, 1.523, 23.462], [6.523, 8.526, 23.46], [6.84, 10.273, 21.642], [5.366, 3.275, 23.032], [8.064, 5.185, 19.725], [3.062, 3.949, 13.972], [6.842, 6.776, 21.648], [5.374, 10.273, 23.032], [1.59, 10.275, 21.646], [4.116, 10.271, 21.451], [1.594, 3.706, 18.497], [9.366, 6.776, 21.448], [2.726, 5.225, 19.802], [2.709, 8.526, 21.934], [2.702, 1.525, 21.935], [0.265, 4.895, 20.037], [0.989, 6.169, 18.32], [1.592, 6.776, 21.64], [6.018, 7.326, 18.877], [10.617, 3.273, 23.034], [7.612, 8.375, 15.867], [7.958, 8.525, 21.935], [1.273, 8.523, 23.457], [3.26, 8.391, 19.751], [3.775, 0.777, 15.251], [6.936, 2.76, 16.747], [4.618, 3.934, 12.677], [10.178, 5.282, 16.341], [1.384, 5.009, 19.12], [6.542, 3.868, 10.854], [5.782, 5.584, 13.621], [8.973, 9.837, 17.498], [1.294, 4.548, 15.444], [7.192, 9.217, 13.626], [9.296, 9.712, 14.306], [2.425, 4.805, 14.766], [5.283, 1.447, 12.486], [5.46, 1.167, 16.426], [5.805, 7.713, 14.502], [1.129, 9.301, 11.043], [7.752, 7.279, 12.848], [5.834, 1.579, 13.728], [5.362, 6.9, 13.497], [1.113, -0.06, 15.117]]}, "run_times": ["melt and quench of 2 cells with the learned potential PET-MAD, 64 runs (164 atoms): 3,859 to 5,714 s each on 4 vCPUs (AMD EPYC, Intel Xeon).", "r²SCAN relaxation, 127 runs (164 atoms): 118 to 786 s each on 16 vCPUs (AMD EPYC, Intel Xeon).", "HSE06 single point, 4 runs (164 atoms): 453 to 815 s each on 16 vCPUs (AMD EPYC, Intel Xeon)."]}